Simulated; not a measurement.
{"material": "amorphous GeO₂", "defect": "Mn in place of Ge", "method": "These results are calculated by density functional theory, in the hybrid HSE06 unless a key names another functional. The film is modelled by 6 periodic cells, with no surface, which were chosen from 11 for a low energy and a wide gap. First the learned potential PET-MAD-S 1.6 quenched them from the melt at about 60 K/ps, with springs to keep hot anions from pairing. r²SCAN then aged each by keeping whichever of over 100 local disturbances lowered it, and r²SCAN+rVV10 relaxed it to zero stress. Plain r²SCAN then relaxed its atoms once more. Each site is a random Ge atom of a cell. The film only relaxes about the defect, and isn't melted or annealed with it, so an impurity that was there during growth may be bonded otherwise. Our plane-wave PAW DFT code relaxed each charge at fixed volume and spin, first in r²SCAN (500 eV) from distorted starts and from the neighbouring charges' structures, and then in HSE06 (450 eV) from the best of those, at the k-point (¼, ¼, ¼), with Γ too for the band edges. Spin–orbit coupling and zero-point motion are left out. Charged cells have Kumagai and Oba's correction, and vertical levels that of Gake et al., both in our own code, with the film's dielectric constants from perturbation theory in r²SCAN, at Γ in one to three of its cells.", "known_error": "In our tests, mostly on vacancies, H and main-group guests in oxides and nitrides, a site's thermodynamic level in HSE06 moved by 0.05 eV in VASP at the same structures (root mean square), by 0.2 in a cell four times as large, and by 0.2 with 60% more starts, which moved a mean of six sites by 0.1. Most hardly moved, and a few by 1 eV or more. Those starts moved HSE06's vertical levels by 0.4 eV, and formation energies in both HSE06 and r²SCAN by 0.2, apart from two sites in Si₃N₄. Where we compared them, HSE06's gaps of such cells lay from about 1.5 eV under measured ones (SiO₂ and AlN) to about 1 over (Nb₂O₅), so whether a level near an edge is in a real film's gap isn't settled.", "check_against_measurements": "In HSE06, eleven vertical levels in amorphous oxides were 0.9 eV from measured absorption, photoemission and detrapping energies (root mean square), which misses our bar of 0.6, though an absorption also has the attraction that these leave out. The error in a change was 1.2 eV, against 2.1 for predicting none. HSE06's thermodynamic levels in two silicate glasses failed against redox potentials in melts: under 80% of pairs were in order, and changes were worse than predicting none. A melt compensates each charge and these cells don't, and the errors follow the defect's charge, by about 1 eV for each unit.", "definitions": "A level is the Fermi level at which two relaxed charges are equal in energy, whatever barrier lies between them. A vertical level keeps the atoms of its first charge, and has no attraction between electron and hole. Each method's edges are its own highest filled and lowest empty levels of the same cell with nothing added. They can be tail states, and they and the film's own traps can lie on the miscoordinated atoms that a fast quench leaves. U is the level at which a charge gains an electron less that at which it loses one. It is given only at sites where every carrier is on or beside the defect, and the spin on the Mn changes in both steps with no bond between anions made or broken, so its mean needn't be the difference of the mean levels. A carrier counts as spread if under about half of it lies in a sphere of 15 atoms' volume. So small a cell can't hold a shallow, hydrogen-like state. A state with no unpaired electron is spin-restricted. Each method has its own state of each charge, which is the lowest that it found, except that one with a spread carrier has to be 0.7 eV lower to count, and one with a carrier trapped elsewhere 0.5 eV. Charges that weren't tried can be lower, as the film itself can trap further carriers. A bond is any contact within 0.45 Å of the covalent radii's sum that no third atom bridges at over 80°. Formation energies have the Fermi level at the method's own valence edge, and exchange atoms with δ-Mn and Ge. They leave out what the glass itself gained, where undoing the defect shows a gain. If the Mn held all the change, its formal valence would be the charge plus 4. An atom's spin or share is that in its Voronoi cell.", "charges_tried": ["+1", "0", "−1", "−2"], "site": "5 of 6", "place_angstrom": [1.63, 4.59, 3.51], "bonds_of_the_Ge_that_was_there_in_r2scan": "O at 1.73, O at 1.75, O at 1.75, O at 1.75 Å", "the_host_cells_atoms_by_number_of_bonds_in_r2scan": {"Ge": {"4": 36}, "O": {"2": 72}}, "structure_before_relaxing_made_from_the_r2scan_host": {"lattice_angstrom": [[12.326, -0.205, -0.277], [-0.206, 11.805, -0.128], [-0.279, -0.127, 11.4]], "positions_angstrom": {"Ge1": [4.34, 6.1, 3.84], "Ge2": [3.3, 0.14, 9.24], "Ge3": [2.19, 4.35, 8.9], "Ge4": [5.08, 2.06, 2.57], "Ge5": [4.16, 5.97, 7.0], "Ge6": [8.89, 7.92, 3.61], "Ge7": [11.45, 9.47, 8.55], "Ge8": [5.05, 1.23, 6.77], "Ge9": [4.36, 2.43, 10.8], "Ge10": [7.1, 5.72, 4.65], "Ge11": [1.97, 9.57, 7.82], "Ge12": [6.59, 3.94, 7.17], "Ge13": [11.07, 9.94, 3.8], "Ge14": [8.91, 7.89, 9.43], "Ge15": [0.25, 2.47, 1.56], "Ge16": [8.96, 4.91, 8.85], "Ge17": [4.72, 11.15, 3.91], "Ge18": [4.97, 8.71, 7.75], "Ge19": [1.49, 6.27, 11.2], "Ge20": [6.52, 8.93, 5.05], "Ge21": [4.21, 7.78, 1.2], "Ge22": [-0.07, 11.8, -0.16], "Ge23": [9.91, 2.14, 8.42], "Ge24": [1.78, 11.07, 4.94], "Ge25": [0.57, 1.84, 8.25], "Ge26": [-0.16, 6.57, 2.27], "Ge27": [1.33, 9.04, 0.97], "Ge28": [6.85, 10.15, 9.62], "Ge29": [10.08, 4.5, 0.68], "Ge30": [7.22, 1.48, 10.13], "Ge31": [10.77, -0.15, 6.56], "Ge32": [2.85, 2.35, 4.96], "Ge33": [10.52, 0.23, 1.87], "Ge34": [8.05, 2.21, 1.78], "Ge35": [7.4, 8.48, 0.58], "O36": [3.23, 10.33, 4.32], "O37": [3.37, 3.57, 9.93], "O38": [3.03, 5.42, 2.92], "O39": [0.95, 1.52, 0.26], "O40": [9.11, 6.57, 8.31], "O41": [0.83, 5.72, 1.1], "O42": [0.9, 7.92, 10.92], "O43": [11.26, 3.22, 0.68], "O44": [4.82, 0.31, 2.57], "O45": [10.51, 10.1, 7.22], "O46": [8.13, 7.38, 10.91], "O47": [8.25, 8.95, 4.89], "O48": [11.92, 1.11, 2.44], "O49": [7.26, 4.5, 8.68], "O50": [7.61, 4.64, 5.91], "O51": [4.96, 4.43, 6.87], "O52": [0.27, 5.69, 3.72], "O53": [1.84, 3.76, 5.03], "O54": [7.19, -0.01, 9.24], "O55": [3.48, 6.52, 0.2], "O56": [4.59, 0.12, 8.04], "O57": [5.86, 2.55, 9.88], "O58": [3.05, 9.11, 1.33], "O59": [0.45, 8.76, 8.11], "O60": [2.81, 5.73, 8.04], "O61": [5.49, 0.42, 5.3], "O62": [8.57, 6.21, 3.86], "O63": [5.26, 9.51, 9.26], "O64": [1.95, 0.91, 4.52], "O65": [11.51, 1.82, 9.05], "O66": [6.77, 2.4, 2.94], "O67": [8.04, 8.41, 2.18], "O68": [6.19, 7.2, 5.11], "O69": [1.93, 1.17, 9.05], "O70": [0.47, 10.14, 4.3], "O71": [5.85, 9.59, 6.51], "O72": [3.6, 6.4, 5.4], "O73": [4.69, 7.49, 2.85], "O74": [10.52, 8.55, 9.69], "O75": [5.76, 5.04, 3.75], "O76": [10.76, 0.04, 0.12], "O77": [9.85, 3.79, 7.83], "O78": [0.74, 10.65, 0.89], "O79": [4.7, 2.92, 1.1], "O80": [6.48, 2.19, 7.13], "O81": [3.96, 0.72, 10.73], "O82": [5.35, 7.01, 7.78], "O83": [0.32, 8.25, 2.21], "O84": [8.77, 2.19, 9.74], "O85": [7.5, 10.12, -0.07], "O86": [5.73, 8.04, 0.39], "O87": [-0.04, 0.96, 6.87], "O88": [5.91, 9.89, 3.72], "O89": [9.18, 1.11, 2.51], "O90": [10.6, 8.24, 3.83], "O91": [9.54, 0.94, 7.18], "O92": [7.43, 1.29, 0.43], "O93": [7.95, 9.15, 8.67], "O94": [2.52, 10.31, 9.31], "O95": [3.27, 8.54, 7.31], "O96": [9.59, 4.95, 10.46], "O97": [1.19, 3.42, 7.83], "O98": [1.78, 10.89, 6.68], "O99": [1.07, 5.17, 9.96], "O100": [1.54, 3.29, 2.34], "O101": [10.51, 5.95, 1.6], "O102": [3.54, 2.09, 6.54], "O103": [10.4, 10.38, 2.26], "O104": [-0.26, 11.12, 9.6], "O105": [10.32, 11.2, 4.77], "O106": [8.61, 3.82, 1.36], "O107": [4.12, 2.75, 3.84], "Mn108": [1.63, 4.59, 3.51]}}, "gap_in_hse06_ev": 5.19, "gap_in_r2scan_ev": 3.9, "levels": [{"charges": "+1/0", "above_valence_edge_in_hse06_ev": 1.76, "below_conduction_edge_in_hse06_ev": 3.43, "above_valence_edge_in_r2scan_ev": 1.39}, {"charges": "0/−1", "above_valence_edge_in_hse06_ev": 3.22, "below_conduction_edge_in_hse06_ev": 1.97, "above_valence_edge_in_r2scan_ev": 2.86}, {"charges": "−1/−2", "above_valence_edge_in_hse06_ev": 4.85, "below_conduction_edge_in_hse06_ev": 0.34, "above_valence_edge_in_r2scan_ev": 4.26}], "vertical_levels": [{"from_charge": "+1", "to_charge": "0", "above_valence_edge_in_hse06_ev": 3.34, "below_conduction_edge_in_hse06_ev": 1.85}, {"from_charge": "0", "to_charge": "+1", "above_valence_edge_in_hse06_ev": 0.4, "below_conduction_edge_in_hse06_ev": 4.79}, {"from_charge": "0", "to_charge": "−1", "above_valence_edge_in_hse06_ev": 4.95, "below_conduction_edge_in_hse06_ev": 0.24}, {"from_charge": "−1", "to_charge": "0", "above_valence_edge_in_hse06_ev": 0.86, "below_conduction_edge_in_hse06_ev": 4.33}, {"from_charge": "−1", "to_charge": "−2", "above_valence_edge_in_hse06_ev": 6.33, "below_conduction_edge_in_hse06_ev": -1.14, "notes_on_hse06": ["Here it lies within the conduction band."]}, {"from_charge": "−2", "to_charge": "−1", "above_valence_edge_in_hse06_ev": 3.19, "below_conduction_edge_in_hse06_ev": 2.0}], "u_by_charge_in_hse06_ev": {"0": 1.46, "−1": 1.63}, "states_in_hse06": [{"charge": "+1", "unpaired_electrons": 2, "carriers": "on or beside the defect", "lowest_of_the_charges_tried_at_fermi_levels": "below 1.76 eV", "formation_energy_in_r2scan_ev": -0.69, "correction_included_in_hse06_ev": 0.28, "bonds_of_the_added_Mn": "O at 1.63, O at 1.70, O at 1.72, O at 1.73, O at 2.23 Å", "atoms_with_most_spin": [{"atom": "Mn108", "spin": 1.88}], "unpaired_electrons_tried_in_either_method": [0, 2], "starts": {"HSE06": 1, "r²SCAN": 9}, "largest_force_ev_per_angstrom": 0.022, "relaxed_positions_of_atoms_that_moved_over_0.15_angstrom": {"Ge1": [4.43, 6.2, 4.0], "Ge19": [1.6, 6.14, 11.32], "O38": [3.14, 5.3, 3.03], "O41": [1.1, 5.69, 1.41], "O42": [0.86, 7.71, 11.03], "O43": [11.51, 3.44, 0.43], "O46": [8.24, 7.47, 11.04], "O47": [8.2, 8.84, 5.02], "O48": [11.75, 1.35, 2.41], "O53": [1.83, 3.8, 4.8], "O58": [3.11, 9.11, 1.16], "O67": [8.14, 8.58, 2.26], "O68": [6.09, 7.17, 4.98], "O70": [0.48, 10.08, 4.48], "O73": [4.38, 7.57, 2.94], "O86": [5.85, 7.91, 0.59], "O89": [9.07, 0.84, 2.53], "O96": [9.29, 4.92, 10.6], "O98": [1.94, 10.93, 6.66], "O99": [1.11, 4.98, 10.17], "O103": [10.67, 10.38, 2.25], "O106": [8.93, 3.65, 1.64], "Mn108": [1.67, 4.63, 3.29]}}, {"charge": "0", "unpaired_electrons": 3, "carriers": "on or beside the defect", "lowest_of_the_charges_tried_at_fermi_levels": "above 1.76 eV and below 3.22 eV", "formation_energy_in_r2scan_ev": 0.7, "bonds_of_the_added_Mn": "O at 1.72, O at 1.77, O at 1.81, O at 1.84, O at 2.10 Å", "atoms_with_most_spin": [{"atom": "Mn108", "spin": 2.75}], "unpaired_electrons_tried_in_either_method": [1, 3], "starts": {"HSE06": 1, "r²SCAN": 11}, "largest_force_ev_per_angstrom": 0.037, "relaxed_positions_of_atoms_that_moved_over_0.15_angstrom": {"Ge5": [4.06, 5.98, 7.11], "Ge15": [0.39, 2.41, 1.5], "Ge19": [1.55, 6.08, 11.43], "Ge26": [-0.19, 6.67, 2.47], "Ge32": [2.79, 2.39, 4.79], "O37": [3.48, 3.52, 9.82], "O38": [3.14, 5.21, 2.94], "O41": [0.98, 5.69, 1.5], "O42": [0.87, 7.65, 11.03], "O43": [11.43, 3.28, 0.74], "O50": [7.53, 4.71, 6.03], "O51": [4.88, 4.44, 7.06], "O52": [0.34, 5.86, 3.91], "O53": [1.74, 3.77, 4.77], "O55": [3.53, 6.4, 0.33], "O60": [2.72, 5.77, 8.19], "O73": [4.52, 7.48, 2.97], "O78": [0.77, 10.56, 0.7], "O86": [5.77, 7.91, 0.53], "O99": [1.13, 4.9, 10.26], "O100": [1.75, 3.16, 2.22], "O102": [3.46, 2.14, 6.4], "Mn108": [1.54, 4.65, 3.24]}}, {"charge": "−1", "unpaired_electrons": 4, "carriers": "on or beside the defect", "lowest_of_the_charges_tried_at_fermi_levels": "above 3.22 eV and below 4.85 eV", "formation_energy_in_r2scan_ev": 3.56, "correction_included_in_hse06_ev": 0.25, "bonds_of_the_added_Mn": "O at 1.82, O at 1.86, O at 1.89, O at 2.08, O at 2.41 Å", "atoms_with_most_spin": [{"atom": "Mn108", "spin": 3.74}], "unpaired_electrons_tried_in_either_method": [0, 2, 4], "starts": {"HSE06": 1, "r²SCAN": 12}, "largest_force_ev_per_angstrom": 0.011, "relaxed_positions_of_atoms_that_moved_over_0.15_angstrom": {"Ge1": [4.77, 6.39, 4.13], "Ge4": [5.15, 2.23, 2.57], "Ge5": [4.12, 5.9, 7.12], "Ge8": [4.92, 1.42, 6.76], "Ge10": [7.3, 5.66, 4.86], "Ge11": [1.86, 9.62, 7.73], "Ge12": [6.65, 3.91, 7.32], "Ge15": [0.53, 2.51, 1.52], "Ge17": [4.77, 11.35, 3.86], "Ge18": [4.81, 8.7, 7.62], "Ge20": [6.26, 8.85, 4.78], "Ge21": [4.08, 7.29, 1.39], "Ge24": [1.83, 11.19, 4.86], "Ge26": [-0.15, 6.77, 2.46], "Ge28": [6.66, 10.02, 9.68], "Ge29": [10.26, 4.5, 0.72], "Ge32": [2.84, 2.56, 4.83], "Ge33": [10.7, 0.35, 1.9], "Ge35": [7.29, 8.21, 0.66], "O36": [3.28, 10.48, 4.19], "O38": [3.67, 6.16, 2.71], "O41": [1.09, 5.88, 1.45], "O43": [11.51, 3.31, 0.74], "O44": [4.81, 0.52, 2.53], "O45": [10.33, 10.17, 7.31], "O46": [7.99, 7.23, 10.86], "O47": [8.03, 8.86, 4.77], "O48": [12.15, 1.18, 2.4], "O49": [7.35, 4.48, 8.81], "O50": [7.71, 4.44, 6.02], "O51": [5.03, 4.43, 7.11], "O52": [0.49, 6.11, 3.9], "O53": [1.81, 3.93, 4.71], "O54": [7.15, -0.13, 9.41], "O55": [3.48, 6.39, 0.0], "O56": [4.49, 0.27, 8.0], "O58": [3.05, 8.73, 1.49], "O59": [0.32, 8.86, 8.01], "O60": [2.69, 5.64, 8.07], "O61": [5.32, 0.68, 5.26], "O62": [8.74, 6.18, 4.03], "O63": [5.08, 9.56, 9.11], "O64": [2.02, 1.04, 4.49], "O67": [8.3, 8.25, 2.05], "O68": [6.35, 6.98, 5.52], "O71": [5.61, 9.48, 6.3], "O72": [3.66, 6.21, 5.47], "O73": [5.14, 8.03, 3.63], "O75": [6.01, 5.17, 3.77], "O76": [10.9, 0.07, 0.17], "O78": [1.03, 10.65, 0.74], "O82": [5.14, 7.03, 7.97], "O83": [0.15, 8.44, 2.09], "O85": [7.07, 9.82, -0.01], "O86": [5.76, 7.44, 0.93], "O88": [6.14, 10.34, 3.77], "O89": [9.39, 1.27, 2.55], "O92": [7.57, 1.25, 0.52], "O93": [7.81, 9.08, 8.75], "O95": [3.09, 8.53, 7.23], "O96": [9.77, 4.93, 10.49], "O99": [0.98, 4.97, 10.12], "O100": [1.9, 3.34, 2.1], "O102": [3.46, 2.35, 6.47], "O103": [10.51, 10.5, 2.25], "O106": [8.77, 3.82, 1.32], "O107": [4.21, 2.98, 3.82], "Mn108": [1.69, 4.86, 3.15]}}, {"charge": "−2", "unpaired_electrons": 5, "carriers": "on or beside the defect", "lowest_of_the_charges_tried_at_fermi_levels": "above 4.85 eV", "formation_energy_in_r2scan_ev": 7.82, "correction_included_in_hse06_ev": 1.1, "bonds_of_the_added_Mn": "O at 1.98, O at 1.98, O at 2.03, O at 2.39 Å", "atoms_with_most_spin": [{"atom": "Mn108", "spin": 4.63}], "unpaired_electrons_tried_in_either_method": [1, 3, 5], "starts": {"HSE06": 1, "r²SCAN": 16}, "largest_force_ev_per_angstrom": 0.024, "relaxed_positions_of_atoms_that_moved_over_0.15_angstrom": {"Ge1": [4.89, 6.4, 3.97], "Ge4": [5.08, 2.23, 2.62], "Ge5": [4.17, 5.78, 6.89], "Ge10": [7.34, 5.54, 4.72], "Ge12": [6.7, 3.83, 7.17], "Ge15": [0.51, 2.63, 1.59], "Ge17": [4.79, 11.33, 3.87], "Ge18": [4.83, 8.58, 7.58], "Ge19": [1.38, 6.37, 11.0], "Ge20": [6.3, 8.85, 4.73], "Ge21": [4.02, 7.31, 1.23], "Ge22": [0.07, 11.88, -0.12], "Ge26": [-0.15, 6.77, 2.27], "Ge28": [6.67, 9.99, 9.66], "Ge32": [2.83, 2.5, 5.0], "Ge33": [10.69, 0.4, 1.89], "Ge35": [7.27, 8.21, 0.64], "O36": [3.33, 10.41, 4.22], "O38": [3.75, 6.2, 2.57], "O41": [0.86, 5.97, 1.04], "O42": [0.94, 8.06, 10.75], "O44": [4.77, 0.51, 2.57], "O45": [10.32, 10.16, 7.41], "O46": [7.99, 7.24, 10.85], "O47": [8.06, 8.78, 4.79], "O48": [12.14, 1.21, 2.42], "O50": [7.76, 4.28, 5.84], "O51": [5.11, 4.33, 6.78], "O52": [0.44, 6.3, 3.77], "O54": [7.07, -0.14, 9.4], "O55": [3.39, 6.48, -0.18], "O58": [3.01, 8.75, 1.44], "O59": [0.32, 8.87, 8.0], "O60": [2.77, 5.5, 7.85], "O61": [5.4, 0.6, 5.3], "O62": [8.81, 6.14, 3.99], "O63": [5.14, 9.39, 9.09], "O64": [2.09, 0.97, 4.51], "O65": [11.4, 1.66, 9.03], "O67": [8.21, 8.23, 2.07], "O68": [6.35, 6.83, 5.39], "O71": [5.64, 9.38, 6.28], "O72": [3.7, 6.16, 5.25], "O73": [5.22, 8.07, 3.56], "O75": [6.09, 5.15, 3.54], "O76": [10.9, 0.09, 0.17], "O78": [1.08, 10.78, 0.79], "O80": [6.48, 2.1, 7.29], "O82": [5.16, 6.89, 7.81], "O83": [0.07, 8.49, 1.89], "O84": [8.66, 2.1, 9.68], "O85": [7.09, 9.83, -0.03], "O86": [5.71, 7.47, 0.8], "O88": [6.2, 10.37, 3.77], "O89": [9.34, 1.28, 2.52], "O95": [3.1, 8.45, 7.24], "O97": [1.0, 3.35, 7.88], "O99": [0.94, 5.23, 9.79], "O100": [1.79, 3.5, 2.2], "O103": [10.49, 10.55, 2.27], "O107": [4.19, 2.94, 3.92], "Mn108": [1.92, 5.01, 3.55]}}]}